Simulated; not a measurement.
{"formula": "C28H22N4", "space_group": "P-1", "property": "effective masses", "method": {"name": "r²SCAN+rVV10 without spin–orbit coupling or phonons, as the bare bands' conductivity masses, averaged over each edge's carriers at 300 K", "program": "The DFT code and BoltzTraP2 26.3.1"}, "notes": ["A carrier's mass is the harmonic mean over directions.", "The distance to the next band is the least at one k-point, among the states within 0.1 eV of the edge.", "Coordinates of k are in the reciprocal axes of the conventional cell.", "The remaining notes are on the crystal's structure and ground state.", "In a crystal of molecules, the gap in r²SCAN+rVV10 was typically 35 to 45% narrower than by G₀W₀ in our tests."], "caution": "Some of these results are doubtful; see the notes after them.", "values": {"electron_mass_mₑ": 1.7, "electron_masses_by_direction_mₑ": {"at 7° from [1−11]": 0.87, "at 19° from [110]": 2.8, "at 21° from [10−1]": 3.5}, "electron_density_of_states_mass_mₑ": 1.9, "effective_density_of_conduction_states_at_300_K_per_cm3": 6.4e+19, "conduction_bottom_at": "zone-boundary point k = (0.5, 0.5, 0)", "distance_to_the_next_conduction_band_eV": 0.46, "hole_mass_mₑ": 4.8, "hole_masses_by_direction_mₑ": {"at 12° from [1−11]": 2.2, "at 16° from [11−1]": 6.7, "at 22° from [011]": 47}, "hole_density_of_states_mass_mₑ": 5.6, "effective_density_of_valence_states_at_300_K_per_cm3": 3.3e+20, "valence_top_at": "zone-boundary point k = (0.5, 0, 0.5)", "distance_to_the_next_valence_band_eV": 0.84}, "structure": {"cell": {"a": 7.032, "b": 7.546, "c": 9.62, "alpha": 85.52, "beta": 75.86, "gamma": 75.34}, "sites": [["C", "2i", 0.0021, 0.4548, 0.2631], ["C", "2i", 0.037, 0.6248, 0.2698], ["C", "2i", 0.0796, 0.2082, 0.7871], ["C", "2i", 0.1105, 0.298, 0.3244], ["C", "2i", 0.1324, 0.2124, 0.9176], ["C", "2i", 0.1472, 0.0439, 0.7119], ["C", "2i", 0.242, 0.056, 0.9741], ["C", "2i", 0.259, 0.8894, 0.768], ["C", "2i", 0.2528, 0.3128, 0.3952], ["C", "2i", 0.2941, 0.4839, 0.4024], ["C", "2i", 0.3046, 0.8912, 0.9013], ["C", "2i", 0.3939, 0.7358, 0.416], ["C", "2i", 0.4127, 0.7187, 0.964], ["C", "2i", 0.43, 0.5502, 0.4584], ["H", "2i", 0.0815, 0.338, 0.978], ["H", "2i", 0.1185, 0.5541, 0.7856], ["H", "2i", 0.0806, 0.1657, 0.3168], ["H", "2i", 0.1103, 0.0374, 0.6098], ["H", "2i", 0.275, 0.06, 0.0781], ["H", "2i", 0.3089, 0.7631, 0.7084], ["H", "2i", 0.3351, 0.1933, 0.4434], ["H", "2i", 0.334, 0.6101, 0.9672], ["H", "2i", 0.4231, 0.7391, 0.0726], ["H", "2i", 0.4344, 0.331, 0.1016], ["H", "2i", 0.47, 0.8374, 0.4323], ["N", "2i", 0.1861, 0.6346, 0.3367], ["N", "2i", 0.2479, 0.7882, 0.3445]], "relaxed_in": "r²SCAN+rVV10", "starting_structure": "a measured one from the Crystallography Open Database"}, "ground_state": {"method": "r²SCAN+rVV10", "program": "dft", "energy_above_hull_meV_per_atom": 195, "magnetic_order": "none"}, "notes_on_the_results": {"notes": ["The remaining notes are on the crystal's structure and ground state.", "Its volume ends 6% smaller than in the measured structure from which it began. The calculation leaves out thermal and zero-point expansion."], "on_the_method": {"known_error": "We have no test on crystals of molecules or on bands as narrow as its holes', whose masses depend strongly on the functional, and whose real carriers often hop as small polarons."}}, "run_times": {"this_property": ["r²SCAN+rVV10 single point with band energies, 5 runs (54 atoms, 24 k-points): from 16 s (bands at 62 k-points) to 34 s (bands at 320 k-points) on 16 vCPUs (AMD EPYC), summing to 2.2 min.", "BoltzTraP2, band interpolation and Boltzmann transport (54 atoms, 3 bands, 575 irreducible k-points): 5 s on 4 vCPUs (AMD EPYC).", "Together these used 35 vCPU-minutes."]}}